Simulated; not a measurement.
{"formula": "C11H12O2S2", "space_group": "P2_1", "property": "spin–orbit splittings at the band edges", "method": {"name": "r²SCAN with spin–orbit coupling", "program": "dft", "known_error": "In our tests on 11 semiconductors with no atom heavier than tellurium, r²SCAN's split-off energies were typically 5% under the measured ones (in Carrier and Wei, arXiv:cond-mat/0403409), while its gaps are usually too narrow, and its spin splittings have had only one test against measurement (Sakano et al., arXiv:1205.3005)."}, "notes": ["The bands, and so the gap, were made self-consistent with spin–orbit coupling, with no atom moved.", "Coordinates of k are in the reciprocal axes of the conventional cell.", "The remaining notes are on the crystal's structure and ground state.", "In a crystal of molecules, the gap in r²SCAN+rVV10 was typically 35 to 45% narrower than by G₀W₀ in our tests."], "structure": {"cell": {"a": 8.273, "b": 6.701, "c": 9.755, "beta": 101.13}, "sites": [["C", "2a", 0.0033, 0, 0.2587], ["C", "2a", 0.0793, 0.3358, 0.3737], ["C", "2a", 0.1086, 0.132, 0.3549], ["C", "2a", 0.1459, 0.5215, 0.8226], ["C", "2a", 0.1869, 0.4448, 0.4724], ["C", "2a", 0.2365, 0.4068, 0.0883], ["C", "2a", 0.2498, 0.0452, 0.4357], ["C", "2a", 0.2803, 0.7718, 0.0257], ["C", "2a", 0.3251, 0.3557, 0.554], ["C", "2a", 0.3564, 0.155, 0.5345], ["C", "2a", 0.3417, 0.5938, 0.1172], ["H", "2a", 0.0254, 0.9102, 0.6897], ["H", "2a", 0.0534, 0.8501, 0.2531], ["H", "2a", 0.1078, 0.4362, 0.0926], ["H", "2a", 0.1611, 0.6012, 0.4875], ["H", "2a", 0.1532, 0.8113, 0.0294], ["H", "2a", 0.275, 0.8886, 0.4206], ["H", "2a", 0.2865, 0.2874, 0.16], ["H", "2a", 0.3594, 0.902, 0.0545], ["H", "2a", 0.3419, 0.6378, 0.2255], ["H", "2a", 0.4064, 0.4427, 0.6324], ["H", "2a", 0.4632, 0.0824, 0.5961], ["H", "2a", 0.4697, 0.5618, 0.1116], ["O", "2a", 0.0998, 0.1485, 0.8939], ["O", "2a", 0.4506, 0.6417, 0.838], ["S", "2a", 0.2339, 0.3023, 0.9161], ["S", "2a", 0.2841, 0.7287, 0.8421]], "relaxed_in": "r²SCAN+rVV10", "starting_structure": "a measured one from the Crystallography Open Database"}, "values": {"r²SCAN_gap_without_the_coupling_eV": 2.78, "r²SCAN_gap_with_the_coupling_eV": 2.78, "valence_top_at": "zone-boundary point k = (0, 0.5, 0)", "conduction_bottom_at": "near k = (0.08, 0, −0.25)", "valence_spin_splitting_meV": 0, "conduction_spin_splitting_meV": 0, "conduction_spin_splitting_coefficient_α_eV_Å": "under 0.05"}, "ground_state": {"method": "r²SCAN+rVV10", "program": "dft", "energy_above_hull_meV_per_atom": 233, "magnetic_order": "none"}, "notes_on_the_results": {"notes": ["Without the coupling, neither edge is a threefold level that lies clear of the other bands, so no split-off energy is given.", "Spins at the valence edge: the band's two branches lie within 1 meV of each other. At the zone-boundary point k = (0, 0.5, 0) the level is fourfold, or nearly, so no one linear coefficient describes it. In the directions that were tried, a step of 0.004 Å⁻¹ parts the two levels nearest the gap as an α of up to 0.07 eV Å would, which doesn't count.", "Spins at the conduction edge: the band's two branches lie within 1 meV of each other. Near Γ they have no splitting that is linear in k, or one with a coefficient under 0.05 eV Å.", "The remaining notes are on the crystal's structure and ground state.", "Its volume ends 7% smaller than in the measured structure from which it began. The calculation leaves out thermal and zero-point expansion."]}, "run_times": {"this_property": ["r²SCAN single point, 2 runs (54 atoms): 10 s (18 k-points) and 20 s (80 k-points) on 16 vCPUs (AMD EPYC).", "r²SCAN single point with band energies, 4 runs (54 atoms, 18 k-points): from 9 s (bands at 10 k-points) to 29 s (bands at 66 k-points) on 16 vCPUs (AMD EPYC), summing to 77 s.", "r²SCAN+SOC single point with band energies (54 atoms, 18 k-points, with a search for the band edges over many further k-points): 1.9 min on 16 vCPUs (AMD EPYC).", "Together these used 59 vCPU-minutes."]}}